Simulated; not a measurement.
{"series": "Knocking N off a rearranged form of bare β-Si₃N₄(0001), from atom 109", "what_changes": "the kick's angle from the normal, at one azimuth", "about": "These values are gathered from the members' own records, and the series may have further members that aren't given here. A pair of members is compared in the methods that have both. The methods disagree on it if two put it in opposite orders, each by more than any stated margin, and it's otherwise too close to tell if one is within that margin. Signs are counted likewise. A percentage is null where the mean size is within the margin. Agreement between methods doesn't show that they're right.", "quantities": [{"quantity": "the least kick that takes it off, in eV", "methods_and_checks": ["Molecular dynamics in r²SCAN in VASP, on few k-points, with each threshold found to within 3%. Where surfaces are compared, each has one site, chosen for its few bonds to the host, and beside a foreign atom if any is. It needn't be the easiest site. A group's atoms all get the same velocity, and the threshold for a recoil of just one of them could be quite different. A sample was searched again in other functionals. Three thresholds in r²SCAN were checked against electron-beam damage. A threshold's largest part is the energy to free an atom, which was checked by 24 elements' cohesive energies, without zero-point or spin–orbit terms. In r²SCAN those are a mean of 0.36 eV (6%) off, and the differences between elements 0.51 eV (25%), of which 94% have the right sign. The three thresholds meet the marks that were set beforehand, and those differences miss theirs, of 20%. Neither check has a surface of this sort, so it's unchecked."], "members": [{"member": "0°", "r²SCAN": 8.59}, {"member": "25°", "r²SCAN": 9.72}, {"member": "50°", "note": "After a weaker kick it comes back while moving fast sideways, and might then bounce off.", "r²SCAN": 10.4}]}, {"quantity": "the frozen removal energy, in eV", "methods_and_checks": ["In VASP, on few k-points. The energy to take the kicked atoms far away with every atom frozen, theirs and the slab's, as single points on the r²SCAN structure. The slab and the free atoms are each neutral, and each the lowest that a few starting spins led to. The other methods start from r²SCAN's electronic states, and only rVV10 has long-range dispersion. Nothing relaxes, so it's more than a desorption energy. It can't be measured."], "members": [{"member": "0°", "r²SCAN": 7.46, "r²SCAN+rVV10": 7.54, "PBEsol": 8.0, "RPBE": 7.21, "HSE06": 7.47}, {"member": "25°", "r²SCAN": 7.46, "r²SCAN+rVV10": 7.54, "PBEsol": 8.0, "RPBE": 7.21, "HSE06": 7.47}, {"member": "50°", "r²SCAN": 7.46, "r²SCAN+rVV10": 7.54, "PBEsol": 8.0, "RPBE": 7.21, "HSE06": 7.47}], "agreement": {"margin": 0.1, "all methods": {"on_each_member's_sign": {"agree": 3, "disagree": 0}, "on_each_pair's_order": {"agree": 0, "disagree": 0, "too_close_to_tell": 3}}, "r²SCAN+rVV10 against r²SCAN": {"on_each_member's_sign": {"agree": 3, "disagree": 0}, "on_each_pair's_order": {"agree": 0, "disagree": 0, "too_close_to_tell": 3}, "mean_difference": 0.08, "mean_absolute_difference_as_percent_of_the_mean_size": 1.1, "mean_absolute_difference_in_changes_between_members_as_percent_of_their_mean_size": null}, "PBEsol against r²SCAN": {"on_each_member's_sign": {"agree": 3, "disagree": 0}, "on_each_pair's_order": {"agree": 0, "disagree": 0, "too_close_to_tell": 3}, "mean_difference": 0.54, "mean_absolute_difference_as_percent_of_the_mean_size": 7.2, "mean_absolute_difference_in_changes_between_members_as_percent_of_their_mean_size": null}, "RPBE against r²SCAN": {"on_each_member's_sign": {"agree": 3, "disagree": 0}, "on_each_pair's_order": {"agree": 0, "disagree": 0, "too_close_to_tell": 3}, "mean_difference": -0.25, "mean_absolute_difference_as_percent_of_the_mean_size": 3.4, "mean_absolute_difference_in_changes_between_members_as_percent_of_their_mean_size": null}, "HSE06 against r²SCAN": {"on_each_member's_sign": {"agree": 3, "disagree": 0}, "on_each_pair's_order": {"agree": 0, "disagree": 0, "too_close_to_tell": 3}, "mean_difference": 0.01, "mean_absolute_difference_as_percent_of_the_mean_size": 0.1, "mean_absolute_difference_in_changes_between_members_as_percent_of_their_mean_size": null}}}]}